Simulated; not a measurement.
{"formula": "Na4U3S8", "space_group": "R-3m", "property": "band gap", "method": {"name": "HSE06, without phonons or spin–orbit coupling", "program": "dft", "known_error": "We have no test on such magnets, and in our tests on four magnetic dioxides of actinides HSE06 missed the measured gap by 0.3 eV on average."}, "notes": ["The least direct gap is taken within one spin.", "HSE06's band edges were sought on its k-mesh, at points where the ground state's bands lie at or near their edges, and where its own levels pointed to a narrower gap. So a place that symmetry doesn't fix is usually taken from those bands, and is only rough.", "Spin–orbit coupling, which is left out, splits a partly filled f shell, and may change this gap markedly.", "Coordinates of k are in the reciprocal axes of the conventional cell.", "The remaining notes are on the crystal's structure and ground state.", "A partly filled 5f shell has several states in r²SCAN, and a calculation can end in one that is up to 0.1 eV per atom above the lowest, with another gap and another ranking of the magnetic orders.", "The ground state's moments on uranium are the spins alone, without the orbital moments that spin–orbit coupling brings. The real moments on uranium, and their order, may be quite different, or they may vanish.", "r²SCAN puts the filled 5f levels of uranium too high and the empty ones too low, so the real gap may be much wider than r²SCAN's.", "r²SCAN+rVV10 can choose the wrong magnetic order, or give one to a crystal that really has none."], "caution": "The crystal's structure or ground state is in some doubt; see the notes after the results.", "values": {"band_gap_eV": 2.31, "gap_type": "indirect, but nearly direct", "valence_top_at": "zone-boundary point k = (0, 0, 1.5)", "conduction_bottom_at": "near k = (0.2, 0.2, 0)", "least_direct_gap_eV": 2.32, "least_direct_gap_at": "zone-boundary point k = (0, 0, 1.5)", "band_gap_with_spin_orbit_eV": null}, "structure": {"cell": {"a": 8.045, "c": 21.006}, "sites": [["Na", "3a", 0, 0, 0], ["Na", "3b", 0, 0, 0.5], ["Na", "6c", 0, 0, 0.3602], ["U", "9d", 0.5, 0, 0.5], ["S", "6c", 0, 0, 0.2339], ["S", "18h", 0.1572, 0.8428, 0.096]], "relaxed_in": "r²SCAN+rVV10", "starting_structure": "a calculated one from the Alexandria database"}, "ground_state": {"method": "r²SCAN+rVV10", "program": "dft", "energy_above_hull_meV_per_atom": 75, "band_gap_eV": 0.43, "band_gap_with_spin_orbit_eV": 0.36, "magnetic_order": "ferromagnetic", "kind_of_order_is_decided_in_this_method": false}, "notes_on_the_results": {"notes": ["Both edges belong to the majority spin.", "HSE06 with spin–orbit coupling isn't set up here for magnets. The change that the coupling makes in r²SCAN+rVV10 would leave a gap of 2.24 eV, but what it does to this partly filled shell there needn't hold in HSE06.", "The remaining notes are on the crystal's structure and ground state.", "The magnetic order is undecided, since the lowest states are too close to rank with confidence."]}, "run_times": {"this_property": ["HSE06 single point with band energies, 2 runs (15 atoms, 25 k-points, bands at 5 k-points, spin-polarised): 10 to 30 min each on 16 vCPUs (Intel Xeon).", "PBEsol+U single point, 2 runs (15 atoms, 2×2×2 k-mesh, spin-polarised): 22 to 73 s each on 4 vCPUs (Intel Xeon).", "PBEsol+U search for the lowest filling of the orbitals (15 atoms, 2×2×2 k-mesh, spin-polarised, light settings): 6.4 min on 4 vCPUs (Intel Xeon).", "Together these used 11 vCPU-hours."]}}